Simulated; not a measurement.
{"formula": "SrRh6Sn3As", "space_group": "P-6m2", "property": "relaxed structure and formation energy", "method": {"name": "r²SCAN", "program": "dft", "known_error": "On alloys and other crystals with few anions or none in our tests, it missed measured formation enthalpies by 0.05 eV per atom and volumes by 1.5% on average. Its competing phases and elements may have used any of our builds. Put on one zero, their energies agreed within 0.13 meV per atom in nine of ten, but about one magnetic run in fifty ended in another state."}, "notes": ["A learned potential took the relaxation's first steps, and DFT finished it. No distortion of lower symmetry was looked for, except any that an order of spins or orbitals brings, so the crystal may be unstable against one.", "The values with spin–orbit coupling rest on a further run, with no atom moved. All the others leave it out.", "The hull is built from a list of measured and predicted phases of these elements, in the same method. Most of those were relaxed by a learned potential and then loosely by DFT, which in a few left the potential's cell as it was.", "In our tests the cohesive energies of 22 transition metals missed by 0.4 eV per atom on average, and a compound carries its elements' errors in proportion.", "The states at the Fermi level are averaged over about 0.1 eV.", "A label such as Rh1 counts that element's sites, in the structure's order.", "Our list of phases has no other structure of this formula, so none was compared.", "r²SCAN puts grey tin, the reference for Sn, about 0.1 eV per atom too far below white tin, the metal (against the real difference in Mehl et al., arXiv:2010.07168). So a metal's formation energy can be about 0.1 eV too high for each Sn atom, as our fit to measured intermetallics also finds, with a wide scatter. That changes its energy above the hull only where elemental Sn is a competing phase."], "values": {"formation_energy_eV_per_atom": -0.569, "energy_above_hull_meV_per_atom": 0, "cohesive_energy_eV_per_atom": 4.85, "band_gap_eV": 0.0, "states_at_fermi_level_per_eV_per_atom": 0.4, "unenhanced_sommerfeld_coefficient_mJ_per_K2_per_mol_of_atoms": 0.95, "density_g_per_cm3": 9.67, "volume_Å3_per_atom": 17.74, "magnetic_order": "none", "formation_energy_with_spin_orbit_eV_per_atom": -0.565, "band_gap_with_spin_orbit_eV": 0.0, "states_at_fermi_level_with_spin_orbit_per_eV_per_atom": 0.4, "dimensions_of_bonding": 3, "is_polar": false, "nearest_neighbours_Å": {"Rh–As": 2.48, "Rh–Sn": 2.64, "Sr–Sn": 3.24}, "neighbours": {"Sr": "6 Sn at 3.24 Å and 6 Rh at 3.38 Å", "Rh1": "1 As at 2.48 Å, 4 Sn at 2.71 Å and 6 Rh (4 at 2.96 and 2 at 3.20 Å)", "Rh2": "2 As at 2.57 Å, 2 Sn at 2.64 Å, 6 Rh (2 at 2.78 and 4 at 2.96 Å) and 2 Sr at 3.38 Å", "Sn": "6 Rh (2 at 2.64 and 4 at 2.71 Å), 2 Sn at 3.10 Å and 2 Sr at 3.24 Å", "As": "9 Rh (3 at 2.48 and 6 at 2.57 Å)"}, "lowest_mixture_of_other_formulas": [{"formula": "SrRh3Sn2", "space_group": "P6/mmm", "share_of_atoms": 0.373, "formation_energy_eV_per_atom": -0.601, "structure_is_from": "Alexandria"}, {"formula": "Sr6Rh30As19", "space_group": "P3", "share_of_atoms": 0.263, "formation_energy_eV_per_atom": -0.72, "structure_is_from": "the Materials Project"}, {"formula": "Rh2Sn", "space_group": "Pnma", "share_of_atoms": 0.201, "formation_energy_eV_per_atom": -0.373, "structure_is_from": "the Materials Project"}, {"formula": "RhSn", "space_group": "Pnma", "share_of_atoms": 0.163, "formation_energy_eV_per_atom": -0.488, "structure_is_by_analogy": true}], "energy_above_that_mixture_meV_per_atom": 0}, "structure": {"cell": {"a": 7.497, "c": 4.009}, "sites": [["Sr", "1a", 0, 0, 0], ["Rh", "3j", 0.5243, 0.4757, 0], ["Rh", "3k", 0.2096, 0.7904, 0.5], ["Sn", "3k", 0.8043, 0.1957, 0.5], ["As", "1c", "1/3", "2/3", 0]], "relaxed_in": "r²SCAN", "before_relaxation": {"source": "a calculated one, made by putting other elements into a structure from the Materials Project or the Crystallography Open Database and relaxing it with the learned potential PET-OMat", "space_group": "P-6m2", "cell": {"a": 7.57, "c": 4.033}, "sites": [["Sr", "1a", 0, 0, 0], ["Rh", "3j", 0.524, 0.476, 0], ["Rh", "3k", 0.2104, 0.7896, 0.5], ["Sn", "3k", 0.8045, 0.1955, 0.5], ["As", "1c", "1/3", "2/3", 0]]}}, "notes_on_the_results": {"notes": ["The formation energy is relative to fcc Sr (ferromagnetic in r²SCAN, unlike the real metal; the moments lower that metal by about 8 meV per Sr atom), fcc Rh, grey Sn and black As (not its usual form).", "The RhSn in the mixture lies 27 meV per atom below a measured form, which is in space group P2_13 (COD 1538742).", "No lower state came from starting with parallel spins."]}, "run_times": {"relaxation_and_ground_state": ["The learned potential PET-MAD, first guess at the structure, which DFT may not use (11 atoms): 16 s on 4 vCPUs (Intel Xeon).", "r²SCAN single point, 5 runs (11 atoms): from 9 s (225 k-points, spin-polarised, light settings) to 30 s (588 k-points) on 4 vCPUs (AMD EPYC), summing to 96 s.", "r²SCAN relaxation (11 atoms, 225 k-points, 5 steps): 14 s on 4 vCPUs (AMD EPYC).", "r²SCAN single point with band energies (11 atoms, 270 k-points, bands at 120 k-points): 16 s on 16 vCPUs (AMD EPYC).", "r²SCAN single point with density of states (11 atoms, 112 k-points, 896-point k-mesh for the density of states): 17 s on 4 vCPUs (AMD EPYC).", "r²SCAN+SOC single point with density of states (11 atoms, 112 k-points, 896-point k-mesh for the density of states): 34 s on 16 vCPUs (AMD EPYC).", "Together these used 23 vCPU-minutes."]}}